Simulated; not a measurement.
{"formula": "Co2MnSi", "space_group": "Fm-3m", "property": "an error bar on a formation energy", "method": {"name": "BEEF-vdW's ensemble, starting from the crystal as relaxed in r²SCAN", "program": "VASP 6.6.1", "settings": {"compare": "elements"}, "run_in": "BEEF-vdW", "as_run": ["Energies in BEEF-vdW, by VASP. Each spread is one standard deviation over its ensemble of functionals, with the structures and densities held.", "The crystal was relaxed again in BEEF-vdW, from its ground state's magnetic order, and its volume grew by 3.2%."], "by_quantity": ["formation energy: BEEF-vdW, with its ensemble's spread"], "in_general": "The crystal, its elements and competing phases are relaxed in BEEF-vdW, a trained functional with an ensemble of variants (Wellendorff et al., 2012). Of our 124 nonmagnetic compounds, 65% had a measured enthalpy within one spread. BEEF-vdW's formation enthalpies were 0.18 eV per atom too shallow for insulators, 0.12 for carbides, nitrides and borides, and about right for intermetallics. The spread misses errors that all variants share, as in NiO. VASP gives the energies, their parts, forces and stresses, and ASE makes the ensemble's members from the parts. Our own scripts step the structures to their minima, take differences between phases, and work out the members' spread and shares."}, "notes": ["Energies in BEEF-vdW, by VASP. Each spread is one standard deviation over its ensemble of functionals, with the structures and densities held.", "It wasn't set against any competing phase.", "All the ensemble's functionals are GGAs, so its spread leaves out what a U or exact exchange would do to d or f electrons with moments. Our 124 test compounds had no moments."], "structure": {"cell": {"a": 5.584}, "sites": [["Co", "8c", 0.25, 0.25, 0.25], ["Mn", "4a", 0, 0, 0], ["Si", "4b", 0.5, 0.5, 0.5]], "relaxed_in": "r²SCAN", "starting_structure": "a calculated one from the Materials Project"}, "values": {"formation_energy_in_BEEF-vdW_in_eV_per_atom": -0.446, "spread_of_the_formation_energy_over_BEEF-vdW's_ensemble_in_eV_per_atom": 0.125}, "notes_on_the_results": {"notes": ["The crystal was relaxed again in BEEF-vdW, from its ground state's magnetic order, and its volume grew by 3.2%.", "Formation energy: −0.446 eV per atom, with a spread of 0.125, from ferromagnetic hcp Co (space group P6_3/mmc), α-Mn (space group I-43m, taken as ferrimagnetic, unlike the real metal) and Si (space group Fd-3m)."], "on_the_method": {"uncertainty_of_the_calculation": {"formation energy": "0.12 eV per atom"}}}, "run_times": {"this_calculation": ["VASP, BEEF-vdW single point (4 atoms, 5×5×5 k-mesh, spin-polarised, light settings): 50 s on 16 vCPUs (AMD EPYC).", "The learned potential PET-OMat, finite-difference Hessian to precondition DFT's relaxation, 2 runs (4 atoms): 9 to 10 s each on 4 vCPUs (AMD EPYC).", "VASP, BEEF-vdW relaxation, 2 runs (4 atoms, spin-polarised, 3 steps): 1.9 min (432 k-points) and 2.5 min (13×13×13 k-mesh) on 16 vCPUs.", "VASP, BEEF-vdW single point with its error ensemble, 3 runs: from 25 s (2 atoms, 8×8×8 k-mesh) to 1.9 min (4 atoms, 13×13×13 k-mesh, spin-polarised) on 16 vCPUs (AMD EPYC), summing to 3.4 min.", "VASP, BEEF-vdW single point with its error ensemble (29 atoms, 6×6×6 k-mesh, spin-polarised): 30 min on 32 vCPUs (AMD EPYC).", "Together these used 18 vCPU-hours."]}}